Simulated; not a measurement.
{"step": "cyclo[C(CH2)CHCHCHCH]* → cyclo[C(CH)CHCHCHCH]* + H*", "face": "Ru(0001)", "about": "Part of a network of reactions for the thermal atomic layer deposition of Ru on itself. The slab was cut from the crystal at rev-vdW-DF2's lattice (a = 2.711, c = 4.276 Å), and is 6.4 Å thick, with its lowest 50% of atoms held. In rev-vdW-DF2's tests of this slab with Cl, CO and an adatom, a finer k-mesh than the energies' moved an energy of adsorption by up to 0.01 eV (0.5%), a wider cell (where the site was the same) by 0.01 eV (0.6%), and more held layers by 0.07 eV (3.3%), where the percentages are of those energies' mean size.", "method": "Plane-wave PAW DFT in our DFT code. rev-vdW-DF2 made the structures and vibrations, from starts that learned potentials proposed, and r²SCAN+rVV10, optB88-vdW and RPBE are single points on those structures. optB88-vdW is close kin to rev-vdW-DF2, so their agreement shows little, and RPBE has no dispersion, so it binds large fragments too weakly. A star marks what is adsorbed. Each fragment is alone in its cell on a clean face, where a film that grows is crowded and rough. Energies are electronic, with no zero-point energy unless they say so. The slab is Ru64, with its lowest 32 atoms held, in a cell of 1.02 nm² by 22.5 Å, with a dipole correction. Its k-mesh is 2×2 shifted for structures and 3×3 shifted for energies, which are extrapolated from a Gaussian smearing of 0.2 eV. Each energy had a search for lower electronic states. rev-vdW-DF2's also tested for a magnet, and the other methods have spin only where it found one. Wavenumbers are with the slab held still, so by the reduced mass the stretch of a bond to one of its atoms is too low, by up to about half where that atom is much the lighter. Reactants and products are each at their lowest found, and apart, from runs that aren't among those timed here. Free molecules and solids were relaxed in rev-vdW-DF2 too, in cells and meshes of their own, and each method has one cutoff for them and the slab. Atoms count as bonded within 1.22 times the sum of their covalent radii plus 0.1 Å, and hollows of different stacking aren't told apart.", "search": "The learned potential PET-MAD began 18 scans and 40 guesses with the bonds half made, and refined the lowest, which it also tried at 24 other places. Another learned potential climbed from 32 copies of the lowest tops. DFT tried 2 of the lowest paths, and a lower one may exist. Moves between sites and conformers are taken to be faster than the step. One calculator jumped between all these structures, which is the likely cause of any warning on its trajectory's energy.", "known_errors": ["Against 15 barriers of small molecules on Ru, Rh, Ir and NiAl, derived from measurements (three are those of functionals that match molecular beams, one of them RPBE), the mean absolute error was 0.41 eV (46% of the mean size) in rev-vdW-DF2, 0.50 (55%) in r²SCAN+rVV10, 0.35 (39%) in optB88-vdW and 0.16 (18%) in RPBE. On average rev-vdW-DF2 put the 7 from the gas 0.56 eV (77%) too low, the 5 splittings on the surface 0.29 eV (31%) too low and the 3 recombinations 0.28 eV (22%) too high. In rev-vdW-DF2, 29 differences between them of over 0.2 eV (0.87 on average) were 58% off, and 86% had the right sign. So rev-vdW-DF2 missed our pass mark (0.2 eV and 25%, with differences under 50% off and 85% right in sign). RPBE met it. Trends between faces are barely tested. No measured case had a halogen, a precursor or a large ligand, or was on Mo or a silicide.", "A random 162 steps were searched again on PET-MAD alone, about three times as hard and from another seed. In rev-vdW-DF2 its top was over 0.1 eV lower (about 14% of a typical barrier) in 24, and that much higher in 11. Only 10 of the lower ones were converged saddles that lead to the products, and those were at most 0.5 eV lower.", "As a test of the program alone, VASP made r²SCAN+rVV10 single points on the same structures for 1099 steps of smaller fragments without spin. Its barriers differed from our DFT code's by a mean 0.004 eV (0.6% of their mean size), and by at most 0.03."], "outcome": "The top is a saddle that was converged on DFT's forces, with a negative curvature along its mode. DFT relaxations from its two sides gave the structures before and after it. Those could stop at 0.05 eV/Å, so either may be a shelf and no true minimum.", "top_above_the_reactants_eV": {"rev-vdW-DF2": 0.71, "r²SCAN+rVV10": 0.68, "optB88-vdW": 0.84, "RPBE": 0.84, "range": "0.16 eV, 21% of their mean size (0.16 eV without RPBE)"}, "top_above_the_free_molecule_eV": {"rev-vdW-DF2": -3.1, "r²SCAN+rVV10": -3.57, "optB88-vdW": -2.77, "RPBE": -1.2, "range": "2.37 eV, 89% of their mean size (0.80 eV without RPBE)", "signs": "agree"}, "reaction_energy_eV": {"rev-vdW-DF2": 0.16, "r²SCAN+rVV10": 0.09, "optB88-vdW": 0.31, "RPBE": 0.31, "range": "0.22 eV, 101% of their mean size (0.22 eV without RPBE)", "signs": "agree"}, "rates": {"about": "By transition-state theory, at kT/h over the highest in free energy of the top and the two sides, with no tunnelling, diffusion or count of equivalent paths. Where two fragments meet, a constant is per site, and is to be multiplied by both coverages. The adsorbate's atoms vibrate harmonically on a rigid slab, with imaginary modes and those under 50 cm⁻¹ raised to that, which understates the entropy of what is loosely bound.", "°C": [200, 300, 400], "forward": {"rev-vdW-DF2_zero_point_change_to_the_top_eV": -0.17, "rev-vdW-DF2_prefactor_over_the_top_at_300_°C_per_s": "5.4e+12", "log10_rate_constant_per_s": {"rev-vdW-DF2": [6.9, 7.9, 8.7], "r²SCAN+rVV10": [7.2, 8.3, 9.0], "optB88-vdW": [5.5, 6.8, 7.7], "RPBE": [5.5, 6.8, 7.7], "range": [1.7, 1.5, 1.3], "range_without_RPBE": [1.7, 1.5, 1.3]}}, "backward": {"rev-vdW-DF2_zero_point_change_to_the_top_eV": 0.01, "rev-vdW-DF2_prefactor_over_the_top_at_300_°C_per_s": "8.8e+12", "log10_rate_constant_per_s": {"rev-vdW-DF2": [7.0, 8.1, 8.8], "r²SCAN+rVV10": [6.6, 7.7, 8.5], "optB88-vdW": [7.1, 8.2, 8.9], "RPBE": [7.2, 8.2, 8.9], "range": [0.6, 0.5, 0.4], "range_without_RPBE": [0.5, 0.5, 0.4]}}, "from_the_gas": {"about": "Of an ideal gas that is trapped at every collision, and then either leaves or takes this step, on 15 sites a nm².", "collisions_per_site_and_s_at_10_Pa": [9100.0, 8300.0, 7700.0], "log10_chance_per_collision": {"rev-vdW-DF2": [0.0, 0.0, 0.0], "r²SCAN+rVV10": [0.0, 0.0, 0.0], "optB88-vdW": [0.0, 0.0, 0.0], "RPBE": [0.0, 0.0, 0.0], "range": [0.0, 0.0, 0.0], "range_without_RPBE": [0.0, 0.0, 0.0]}}}, "in_rev-vdW-DF2": {"apart": {"cyclo[C(CH2)CHCHCHCH]*": "C to 1 Ru (×5)", "cyclo[C(CH)CHCHCHCH]*": "C to 3 Ru; C to 1 Ru (×5)", "H*": "H to 3 Ru"}, "along_the_path": {"before": {"eV_against_the_top_on_the_structures_mesh": -0.4, "parting_C1–H2_Å": 1.13, "bonded": "C to 2 Ru; C to 1 Ru (×5)"}, "top": {"eV_against_the_top_on_the_structures_mesh": 0.0, "parting_C1–H2_Å": 1.62, "bonded": "C to 3 Ru; H to 1 Ru; C to 1 Ru (×5)"}, "after": {"eV_against_the_top_on_the_structures_mesh": -0.52, "parting_C1–H2_Å": 2.97, "bonded": "C to 3 Ru; H to 3 Ru; C to 1 Ru (×5)"}}, "at_the_top": {"bonds_to_the_slab_Å": {"C1–Ru(s)": [2.08, 2.19, 2.51], "H2–Ru(s)": [1.67], "C4–Ru(s)": [2.18], "C5–Ru(s)": [2.31], "C7–Ru(s)": [2.23], "C9–Ru(s)": [2.45], "C11–Ru(s)": [2.15]}, "own_bonds_Å": {"C1–C4": 1.46, "C4–C5": 1.45, "C5–C7": 1.47, "C7–C9": 1.44, "C4–C11": 1.48, "C9–C11": 1.46}, "bader_charge_e": -0.62, "bader_charges_e": {"C1": -0.31, "C4": -0.07, "C5": -0.13, "C7": -0.12, "C9": -0.12, "C11": -0.13}, "work_function_eV": {"clean": 5.3, "with_it": 4.38}, "d_band_centre_of_the_bonded_atoms_when_clean_eV": -1.46, "largest_move_of_a_slab_atom_Å": 0.13, "wavenumbers_cm-1": "819i 90 133 208 257 321 389 433 482 566 577 614 635 727 743 759 774 819 857 875 959 966 1025 1053 1164 1183 1252 1303 1312 1352 1795 2864 3044 3055 3088 3105", "structure_Å": "C1 0.00 0.00 1.65; H2 -0.37 1.57 1.75; H3 -0.81 -0.47 2.24; C4 1.37 -0.17 2.10; C5 2.02 -1.46 2.22; H6 1.55 -2.36 2.60; C7 3.47 -1.23 2.25; H8 4.18 -1.93 2.69; C9 3.69 0.19 2.17; H10 4.62 0.67 2.48; C11 2.41 0.89 2.09; H12 2.25 1.84 2.61; Ru(s) 1.15 -1.06 0.12; Ru(s) -0.23 1.37 0.10; Ru(s) -1.58 -1.06 0.02; Ru(s) 3.89 -1.05 0.06; Ru(s) 2.51 1.33 -0.01"}}, "notes": ["No barrier was sought between the gas and its adsorbed state."], "run_times": ["a search for a fragment's poses with the learned potential PET-MAD (76 atoms): 419 s on 16 vCPUs (AMD EPYC).", "a search for a step's saddles with the learned potential PET-MAD (76 atoms): 306 s on 16 vCPUs (AMD EPYC).", "rev-vdW-DF2 search for a saddle and its ends in our DFT code, with the learned potential PET-MAD choosing the steps (76 atoms): 973 s on 16 vCPUs (Intel Xeon).", "rev-vdW-DF2 relaxation of a slab in our DFT code (64 atoms): 29 s on 16 vCPUs (AMD EPYC).", "rev-vdW-DF2 single point on a slab in our DFT code, with a search for lower electronic states, 3 runs (64 to 76 atoms): 16 to 698 s each on 16 vCPUs (AMD EPYC, Intel Xeon).", "r²SCAN+rVV10 single point on a slab in our DFT code, with a search for lower electronic states, 2 runs (64 to 76 atoms): 127 to 130 s each on 16 vCPUs (AMD EPYC).", "optB88-vdW single point on a slab in our DFT code, with a search for lower electronic states, 2 runs (64 to 76 atoms): 32 to 59 s each on 16 vCPUs (AMD EPYC).", "RPBE single point on a slab in our DFT code, with a search for lower electronic states, 2 runs (64 to 76 atoms): 24 to 36 s each on 16 vCPUs (AMD EPYC).", "searches for saddles and their ends with a learned potential, and not DFT (76 atoms): 15 s on one shared H100.", "rev-vdW-DF2 force constants of an adsorbate by finite differences in our DFT code, 2 runs (76 atoms): 493 to 557 s each on 16 vCPUs (AMD EPYC)."]}